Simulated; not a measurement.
{"material": "amorphous Al₀.₆Zr₀.₄O₁.₇ on 4H-SiC", "family": "amorphous insulators on GaN and silicon carbide", "design": {"channel": "4H-SiC", "host": "Al", "guest": "Zr", "share": 0.4, "nitrogen": 0}, "what": "one periodic stack of amorphous Al₀.₆Zr₀.₄O₁.₇ and 4H-SiC(0001), with two interfaces", "formula": "Al24Zr16C120H24O80Si120", "method": "Quenched from the melt with the learned potential PET-MAD, and partly relaxed in r²SCAN with the channel's inner planes held. The barriers use this stack's line-up, HSE06 edges for the channel, and dielectric-dependent PBE0 edges for the vibrating glass. The channel is two mirrored halves, whose backs are capped with hydrogen and face each other across a gap.", "check_against_measurements": {"summary": "Barriers for holes were compared with 18 photoemission values from three groups, mostly of simple oxides on GaN. A change of insulator within one group's values was 0.63 eV off, against 1.03 eV for predicting no change, but among the metal oxides alone it was hardly better than predicting no change. Barriers for electrons failed the same check (1.6 eV off, no better than no change), and oxynitrides, the interface's own dipole and the other properties are unchecked.", "properties": {"barrier for holes": {"bar": "missed, with an error in a change of 0.63 eV, where 0.5 was allowed and predicting no change gives 1.03", "least_change_taken_as_resolved": "0.65 eV"}}, "failed": {"barrier for electrons": "an error in a change of 1.63 eV, against a bar of 0.50 and 1.60 for predicting no change"}}, "known_limit": "Against 12 measured cases on GaN and SiC, ten of this method's conduction edges were within about 0.8 eV, as often high as low. MgO's was about 3 eV too low, and that of an oxide of Al and Ti 1.5 eV too high. So a change in the barrier for electrons between insulators was no better than predicting none.", "caveats": ["By our own rule, a cell is partly crystallised if its cations' strongest Bragg peak is over half a perfect crystal's. Glassy ones have 0.15 to 0.4 of it, and some lie between.", "The hybrid's gaps of these glasses can miss those of real films by about 2 eV either way. Silica's is 9.9 eV against a measured 8.9 (Afanas'ev and Stesmans, 2000), and MgO's barriers on GaN are 2.3 eV for holes and 0.1 for electrons, against a measured 1.2 and 2.8 (Supardan and colleagues, 2019)."], "against_photoemission": "This very pair wasn't compared. In the check's Al₂O₃ on 4H-SiC, the insulator's conduction edge over the channel's valence edge is 0.82 eV below one group's measured value, and the barrier for holes is 0.71 eV above one group's measured value. This design may miss by another amount.", "quench_ps": 13.8, "partly_crystallised": false, "strongest_bragg_peak_of_the_cations": 0.216, "barriers_ev": {"electrons": 0.555, "holes": 2.946}, "r2scan_gap_at_one_k_point_ev": 2.49, "largest_force_left_ev_angstrom": 0.068, "structure_from_learned_potential": {"lattice_angstrom": [[9.228, 5.328, 0.0], [-9.228, 5.328, 0.0], [0.0, 0.0, 45.225]], "sites_fractional": [["Si", 0.0005, 0.4997, 0.6057], ["Si", 0.1676, 0.8317, 0.6059], ["Si", 0.0078, 0.0033, 0.607], ["Si", 0.1679, 0.3348, 0.6078], ["Si", 0.3348, 0.6723, 0.6062], ["Si", 0.3351, 0.1711, 0.6073], ["Si", 0.5035, 0.5035, 0.6064], ["Si", 0.6694, 0.8364, 0.6042], ["Si", 0.5029, 0.0053, 0.6051], ["Si", 0.6656, 0.3356, 0.6074], ["Si", 0.8364, 0.6729, 0.607], ["Si", 0.8347, 0.1717, 0.6064], ["C", 0.1679, 0.6675, 0.5915], ["C", 0.3331, 0.0023, 0.5931], ["C", 0.1698, 0.1702, 0.5926], ["C", 0.3355, 0.5038, 0.5937], ["C", 0.5018, 0.8368, 0.5916], ["C", 0.5005, 0.3359, 0.5924], ["C", 0.6691, 0.6688, 0.5917], ["C", 0.8384, 0.0041, 0.5932], ["C", 0.6683, 0.1716, 0.592], ["C", 0.833, 0.5027, 0.5935], ["C", 0.0029, 0.8351, 0.5922], ["C", 0.0023, 0.3346, 0.5921], ["Si", 0.1668, 0.6667, 0.5502], ["Si", 0.3329, 0.0005, 0.5507], ["Si", 0.1672, 0.1674, 0.5508], ["Si", 0.3334, 0.5005, 0.551], ["Si", 0.4999, 0.8336, 0.5501], ["Si", 0.4999, 0.3336, 0.5506], ["Si", 0.667, 0.6665, 0.5502], ["Si", 0.8348, 0.0011, 0.5508], ["Si", 0.6671, 0.168, 0.5504], ["Si", 0.8328, 0.5004, 0.551], ["Si", 0.0003, 0.8334, 0.5505], ["Si", 0.0005, 0.3333, 0.5506], ["C", 0.1667, 0.5, 0.5365], ["C", 0.3333, 0.8333, 0.5365], ["C", 0.1667, 1.0, 0.5365], ["C", 0.3333, 0.3333, 0.5365], ["C", 0.5, 0.6667, 0.5365], ["C", 0.5, 0.1667, 0.5365], ["C", 0.6667, 0.5, 0.5365], ["C", 0.8333, 0.8333, 0.5365], ["C", 0.6667, 1.0, 0.5365], ["C", 0.8333, 0.3333, 0.5365], ["C", 0.0, 0.6667, 0.5365], ["C", 0.0, 0.1667, 0.5365], ["Si", 0.1667, 0.5, 0.4946], ["Si", 0.3333, 0.8333, 0.4946], ["Si", 0.1667, 1.0, 0.4946], ["Si", 0.3333, 0.3333, 0.4946], ["Si", 0.5, 0.6667, 0.4946], ["Si", 0.5, 0.1667, 0.4946], ["Si", 0.6667, 0.5, 0.4946], ["Si", 0.8333, 0.8333, 0.4946], ["Si", 0.6667, 1.0, 0.4946], ["Si", 0.8333, 0.3333, 0.4946], ["Si", 0.0, 0.6667, 0.4946], ["Si", 0.0, 0.1667, 0.4946], ["C", 0.1667, 0.6667, 0.4807], ["C", 0.3333, 0.0, 0.4807], ["C", 0.1667, 0.1667, 0.4807], ["C", 0.3333, 0.5, 0.4807], ["C", 0.5, 0.8333, 0.4807], ["C", 0.5, 0.3333, 0.4807], ["C", 0.6667, 0.6667, 0.4807], ["C", 0.8333, 0.0, 0.4807], ["C", 0.6667, 0.1667, 0.4807], ["C", 0.8333, 0.5, 0.4807], ["C", 0.0, 0.8333, 0.4807], ["C", 0.0, 0.3333, 0.4807], ["Si", 0.1667, 0.6667, 0.4389], ["Si", 0.3333, 0.0, 0.4389], ["Si", 0.1667, 0.1667, 0.4389], ["Si", 0.3333, 0.5, 0.4389], ["Si", 0.5, 0.8333, 0.4389], ["Si", 0.5, 0.3333, 0.4389], ["Si", 0.6667, 0.6667, 0.4389], ["Si", 0.8333, 0.0, 0.4389], ["Si", 0.6667, 0.1667, 0.4389], ["Si", 0.8333, 0.5, 0.4389], ["Si", 0.0, 0.8333, 0.4389], ["Si", 0.0, 0.3333, 0.4389], ["C", 1.0, 0.5, 0.4251], ["C", 0.1667, 0.8333, 0.4251], ["C", 0.0, 0.0, 0.4251], ["C", 0.1667, 0.3333, 0.4251], ["C", 0.3333, 0.6667, 0.4251], ["C", 0.3333, 0.1667, 0.4251], ["C", 0.5, 0.5, 0.4251], ["C", 0.6667, 0.8333, 0.4251], ["C", 0.5, 1.0, 0.4251], ["C", 0.6667, 0.3333, 0.4251], ["C", 0.8333, 0.6667, 0.4251], ["C", 0.8333, 0.1667, 0.4251], ["Si", 1.0, 0.5, 0.3833], ["Si", 0.1667, 0.8333, 0.3833], ["Si", 0.0, 0.0, 0.3833], ["Si", 0.1667, 0.3333, 0.3833], ["Si", 0.3333, 0.6667, 0.3833], ["Si", 0.3333, 0.1667, 0.3833], ["Si", 0.5, 0.5, 0.3833], ["Si", 0.6667, 0.8333, 0.3833], ["Si", 0.5, 1.0, 0.3833], ["Si", 0.6667, 0.3333, 0.3833], ["Si", 0.8333, 0.6667, 0.3833], ["Si", 0.8333, 0.1667, 0.3833], ["C", 0.1667, 0.6667, 0.3693], ["C", 0.3333, 0.0, 0.3693], ["C", 0.1667, 0.1667, 0.3693], ["C", 0.3333, 0.5, 0.3693], ["C", 0.5, 0.8333, 0.3693], ["C", 0.5, 0.3333, 0.3693], ["C", 0.6667, 0.6667, 0.3693], ["C", 0.8333, 0.0, 0.3693], ["C", 0.6667, 0.1667, 0.3693], ["C", 0.8333, 0.5, 0.3693], ["C", 0.0, 0.8333, 0.3693], ["C", 0.0, 0.3333, 0.3693], ["H", 0.1667, 0.6667, 0.3457], ["H", 0.3333, 0.0, 0.3457], ["H", 0.1667, 0.1667, 0.3457], ["H", 0.3333, 0.5, 0.3457], ["H", 0.5, 0.8333, 0.3457], ["H", 0.5, 0.3333, 0.3457], ["H", 0.6667, 0.6667, 0.3457], ["H", 0.8333, 0.0, 0.3457], ["H", 0.6667, 0.1667, 0.3457], ["H", 0.8333, 0.5, 0.3457], ["H", 0.0, 0.8333, 0.3457], ["H", 0.0, 0.3333, 0.3457], ["Si", 0.0025, 0.5223, 0.9966], ["Si", 0.1729, 0.8428, 0.0006], ["Si", 0.9961, 0.0043, 0.9993], ["Si", 0.1663, 0.3382, 0.9992], ["Si", 0.3349, 0.6729, 0.0003], ["Si", 0.3325, 0.1694, 0.0007], ["Si", 0.4961, 0.5013, 1.0], ["Si", 0.6676, 0.8402, 0.9998], ["Si", 0.5018, 0.0081, 0.0005], ["Si", 0.6691, 0.3405, 0.0012], ["Si", 0.8302, 0.6705, 0.9995], ["Si", 0.833, 0.1733, 0.0001], ["C", 0.17, 0.6749, 0.014], ["C", 0.3367, 0.0071, 0.0148], ["C", 0.165, 0.1693, 0.0137], ["C", 0.3328, 0.504, 0.014], ["C", 0.5024, 0.8406, 0.0138], ["C", 0.4993, 0.3372, 0.014], ["C", 0.6635, 0.6702, 0.013], ["C", 0.8323, 0.0054, 0.0144], ["C", 0.6675, 0.1725, 0.0145], ["C", 0.8334, 0.5074, 0.014], ["C", 0.9998, 0.837, 0.0129], ["C", 0.0005, 0.3447, 0.0112], ["Si", 0.1667, 0.6674, 0.0554], ["Si", 0.3339, 0.001, 0.0561], ["Si", 0.166, 0.1668, 0.0554], ["Si", 0.3331, 0.5004, 0.0555], ["Si", 0.5006, 0.8348, 0.0556], ["Si", 0.4997, 0.334, 0.0558], ["Si", 0.666, 0.6671, 0.0554], ["Si", 0.8331, 0.0009, 0.0557], ["Si", 0.6669, 0.1673, 0.0559], ["Si", 0.834, 0.5016, 0.0555], ["Si", 0.9998, 0.8337, 0.0551], ["Si", 0.0003, 0.3362, 0.0544], ["C", 0.1667, 0.5, 0.0695], ["C", 0.3333, 0.8333, 0.0695], ["C", 0.1667, 1.0, 0.0695], ["C", 0.3333, 0.3333, 0.0695], ["C", 0.5, 0.6667, 0.0695], ["C", 0.5, 0.1667, 0.0695], ["C", 0.6667, 0.5, 0.0695], ["C", 0.8333, 0.8333, 0.0695], ["C", 0.6667, 1.0, 0.0695], ["C", 0.8333, 0.3333, 0.0695], ["C", 0.0, 0.6667, 0.0695], ["C", 0.0, 0.1667, 0.0695], ["Si", 0.1667, 0.5, 0.1113], ["Si", 0.3333, 0.8333, 0.1113], ["Si", 0.1667, 1.0, 0.1113], ["Si", 0.3333, 0.3333, 0.1113], ["Si", 0.5, 0.6667, 0.1113], ["Si", 0.5, 0.1667, 0.1113], ["Si", 0.6667, 0.5, 0.1113], ["Si", 0.8333, 0.8333, 0.1113], ["Si", 0.6667, 1.0, 0.1113], ["Si", 0.8333, 0.3333, 0.1113], ["Si", 0.0, 0.6667, 0.1113], ["Si", 0.0, 0.1667, 0.1113], ["C", 0.1667, 0.6667, 0.1253], ["C", 0.3333, 0.0, 0.1253], ["C", 0.1667, 0.1667, 0.1253], ["C", 0.3333, 0.5, 0.1253], ["C", 0.5, 0.8333, 0.1253], ["C", 0.5, 0.3333, 0.1253], ["C", 0.6667, 0.6667, 0.1253], ["C", 0.8333, 0.0, 0.1253], ["C", 0.6667, 0.1667, 0.1253], ["C", 0.8333, 0.5, 0.1253], ["C", 0.0, 0.8333, 0.1253], ["C", 0.0, 0.3333, 0.1253], ["Si", 0.1667, 0.6667, 0.167], ["Si", 0.3333, 0.0, 0.167], ["Si", 0.1667, 0.1667, 0.167], ["Si", 0.3333, 0.5, 0.167], ["Si", 0.5, 0.8333, 0.167], ["Si", 0.5, 0.3333, 0.167], ["Si", 0.6667, 0.6667, 0.167], ["Si", 0.8333, 0.0, 0.167], ["Si", 0.6667, 0.1667, 0.167], ["Si", 0.8333, 0.5, 0.167], ["Si", 0.0, 0.8333, 0.167], ["Si", 0.0, 0.3333, 0.167], ["C", 1.0, 0.5, 0.1808], ["C", 0.1667, 0.8333, 0.1808], ["C", 0.0, 0.0, 0.1808], ["C", 0.1667, 0.3333, 0.1808], ["C", 0.3333, 0.6667, 0.1808], ["C", 0.3333, 0.1667, 0.1808], ["C", 0.5, 0.5, 0.1808], ["C", 0.6667, 0.8333, 0.1808], ["C", 0.5, 1.0, 0.1808], ["C", 0.6667, 0.3333, 0.1808], ["C", 0.8333, 0.6667, 0.1808], ["C", 0.8333, 0.1667, 0.1808], ["Si", 1.0, 0.5, 0.2227], ["Si", 0.1667, 0.8333, 0.2227], ["Si", 0.0, 0.0, 0.2227], ["Si", 0.1667, 0.3333, 0.2227], ["Si", 0.3333, 0.6667, 0.2227], ["Si", 0.3333, 0.1667, 0.2227], ["Si", 0.5, 0.5, 0.2227], ["Si", 0.6667, 0.8333, 0.2227], ["Si", 0.5, 1.0, 0.2227], ["Si", 0.6667, 0.3333, 0.2227], ["Si", 0.8333, 0.6667, 0.2227], ["Si", 0.8333, 0.1667, 0.2227], ["C", 0.1667, 0.6667, 0.2366], ["C", 0.3333, 0.0, 0.2366], ["C", 0.1667, 0.1667, 0.2366], ["C", 0.3333, 0.5, 0.2366], ["C", 0.5, 0.8333, 0.2366], ["C", 0.5, 0.3333, 0.2366], ["C", 0.6667, 0.6667, 0.2366], ["C", 0.8333, 0.0, 0.2366], ["C", 0.6667, 0.1667, 0.2366], ["C", 0.8333, 0.5, 0.2366], ["C", 0.0, 0.8333, 0.2366], ["C", 0.0, 0.3333, 0.2366], ["H", 0.1667, 0.6667, 0.2603], ["H", 0.3333, 0.0, 0.2603], ["H", 0.1667, 0.1667, 0.2603], ["H", 0.3333, 0.5, 0.2603], ["H", 0.5, 0.8333, 0.2603], ["H", 0.5, 0.3333, 0.2603], ["H", 0.6667, 0.6667, 0.2603], ["H", 0.8333, 0.0, 0.2603], ["H", 0.6667, 0.1667, 0.2603], ["H", 0.8333, 0.5, 0.2603], ["H", 0.0, 0.8333, 0.2603], ["H", 0.0, 0.3333, 0.2603], ["O", 0.1456, 0.9766, 0.9205], ["Al", 0.3236, 0.3237, 0.9473], ["O", 0.568, 0.7182, 0.6875], ["O", 0.2929, 0.3333, 0.7039], ["O", 0.5235, 0.5115, 0.6432], ["O", 0.1511, 0.7906, 0.8415], ["O", 0.6231, 0.2505, 0.7731], ["O", 0.6736, 0.8467, 0.9625], ["O", 0.7969, 0.2809, 0.9009], ["O", 0.7231, 0.5055, 0.8005], ["O", 0.6639, 0.7123, 0.7986], ["O", 0.0732, 0.1306, 0.8089], ["Zr", 0.6603, 0.1996, 0.9353], ["Al", 0.8339, 0.0161, 0.9437], ["Zr", 0.0102, 0.7535, 0.9361], ["O", 0.7832, 0.1741, 0.853], ["O", 0.3371, 0.8792, 0.9165], ["O", 0.995, 0.6723, 0.8983], ["Al", 0.0879, 0.5304, 0.7636], ["Al", 0.1472, 0.6403, 0.6615], ["O", 0.1329, 0.3859, 0.7615], ["Al", 0.1663, 0.0202, 0.7485], ["O", 0.6498, 0.3328, 0.6438], ["Zr", 0.499, 0.321, 0.6716], ["O", 0.5002, 0.0181, 0.9636], ["O", 0.0511, 0.0115, 0.867], ["Al", 0.6864, 0.0075, 0.8346], ["Zr", 0.4448, 0.2426, 0.7957], ["Al", 0.8314, 0.2187, 0.6782], ["O", 0.3215, 0.191, 0.7587], ["Zr", 0.85, 0.0012, 0.7184], ["O", 0.4799, 0.958, 0.746], ["Al", 0.1671, 0.0948, 0.8358], ["O", 0.0224, 0.6704, 0.6883], ["O", 0.5098, 0.6866, 0.9123], ["O", 0.6631, 0.5455, 0.6938], ["O", 0.9023, 0.4629, 0.7527], ["O", 0.8361, 0.8083, 0.9112], ["O", 0.9324, 0.4918, 0.8504], ["Zr", 0.6304, 0.1586, 0.7304], ["O", 0.1957, 0.4558, 0.8364], ["O", 0.3475, 0.1842, 0.6438], ["O", 0.5049, 0.204, 0.7056], ["O", 0.1064, 0.6131, 0.7982], ["Al", 0.8631, 0.8667, 0.8734], ["O", 0.7689, 0.0093, 0.8011], ["O", 0.9108, 0.3347, 0.802], ["O", 0.6793, 0.8138, 0.7415], ["O", 0.1722, 0.3312, 0.6434], ["O", 0.795, 0.3319, 0.7011], ["Al", 0.7956, 0.3955, 0.785], ["Al", 0.7791, 0.3305, 0.864], ["O", 0.8162, 0.1572, 0.9637], ["Al", 0.8019, 0.1042, 0.8887], ["O", 0.0064, 0.5792, 0.9629], ["O", 0.1714, 0.5127, 0.6874], ["Al", 0.9912, 0.6779, 0.8603], ["Al", 0.3407, 0.4297, 0.8331], ["O", 0.9716, 0.0012, 0.9638], ["O", 0.1586, 0.8105, 0.6428], ["O", 0.8408, 0.6702, 0.7448], ["Zr", 0.5788, 0.8611, 0.7768], ["Zr", 0.9564, 0.1739, 0.7826], ["O", 0.6863, 0.0431, 0.6947], ["Al", 0.0547, 0.4762, 0.8251], ["O", 0.4853, 0.4843, 0.9628], ["Al", 0.1106, 0.1026, 0.9033], ["O", 0.8775, 0.8599, 0.6942], ["Al", 0.5842, 0.6408, 0.7206], ["Al", 0.6707, 0.6731, 0.6616], ["O", 0.6765, 0.3393, 0.9653], ["Al", 0.156, 0.3375, 0.6811], ["Zr", 0.4665, 0.8246, 0.933], ["O", 0.6127, 0.3109, 0.8532], ["O", 0.5131, 0.951, 0.8199], ["Zr", 0.476, 0.323, 0.8822], ["O", 0.3301, 0.6928, 0.6429], ["O", 0.3822, 0.7332, 0.7875], ["O", 0.1856, 0.9498, 0.7136], ["O", 0.8291, 0.1796, 0.6418], ["O", 0.659, 0.8229, 0.6406], ["O", 0.1832, 0.3344, 0.9638], ["O", 0.8413, 0.7153, 0.8511], ["Al", 0.7064, 0.6202, 0.7713], ["O", 0.0089, 0.5024, 0.6413], ["O", 0.748, 0.9361, 0.8643], ["Zr", 0.65, 0.6469, 0.9305], ["O", 0.7951, 0.1182, 0.7489], ["O", 0.9465, 0.1067, 0.9101], ["O", 0.3037, 0.2619, 0.8508], ["O", 0.4007, 0.5968, 0.7326], ["O", 0.6774, 0.0113, 0.9189], ["O", 0.9777, 0.2018, 0.6939], ["Zr", 0.0493, 0.8747, 0.6738], ["Zr", 0.3234, 0.3891, 0.7482], ["O", 0.0188, 0.0575, 0.7486], ["O", 0.1868, 0.6708, 0.7388], ["O", 0.3825, 0.3918, 0.7967], ["O", 0.6155, 0.4782, 0.9072], ["O", 0.1926, 0.8714, 0.9649], ["O", 0.519, 0.519, 0.8489], ["O", 0.4765, 0.1709, 0.9142], ["O", 0.508, 0.003, 0.6411], ["O", 0.3028, 0.0644, 0.8169], ["O", 0.3479, 0.8095, 0.697], ["Al", 0.6811, 0.6124, 0.8288], ["O", 0.3484, 0.6858, 0.9649], ["Zr", 0.2814, 0.8391, 0.8072], ["Zr", 0.8515, 0.5472, 0.7133], ["Al", 0.3172, 0.0157, 0.936], ["O", 0.5547, 0.5033, 0.749], ["O", 0.8177, 0.6754, 0.9629], ["O", 0.2795, 0.2694, 0.9101], ["Zr", 0.5214, 0.8684, 0.6684], ["Al", 0.2857, 0.8665, 0.7324], ["O", 0.0329, 0.9984, 0.6427], ["Al", 0.2871, 0.6355, 0.7129], ["O", 0.3346, 0.1724, 0.9637], ["O", 0.8337, 0.6955, 0.6435], ["O", 0.2178, 0.9039, 0.7677]]}, "structure_after_r2scan": {"lattice_angstrom": [[9.228, 5.328, 0.0], [-9.228, 5.328, 0.0], [0.0, 0.0, 45.225]], "sites_fractional": [["Si", 0.0002, 0.4959, 0.6054], ["Si", 0.166, 0.8267, 0.6058], ["Si", 0.0061, 0.9983, 0.6068], ["Si", 0.1656, 0.3287, 0.6074], ["Si", 0.3319, 0.6655, 0.6054], ["Si", 0.3341, 0.1667, 0.6066], ["Si", 0.5033, 0.4991, 0.6064], ["Si", 0.6675, 0.8313, 0.6045], ["Si", 0.5019, 0.9998, 0.6054], ["Si", 0.6654, 0.3309, 0.6067], ["Si", 0.8349, 0.6676, 0.6063], ["Si", 0.8337, 0.1671, 0.6062], ["C", 0.1667, 0.6638, 0.5911], ["C", 0.3325, 0.9978, 0.5933], ["C", 0.1682, 0.1653, 0.5924], ["C", 0.3343, 0.4984, 0.5937], ["C", 0.5005, 0.8319, 0.5917], ["C", 0.5003, 0.3322, 0.5922], ["C", 0.668, 0.6652, 0.5917], ["C", 0.8366, 0.9993, 0.5934], ["C", 0.667, 0.1664, 0.592], ["C", 0.8326, 0.4987, 0.5932], ["C", 0.0018, 0.831, 0.5921], ["C", 0.001, 0.3304, 0.592], ["Si", 0.1666, 0.6662, 0.55], ["Si", 0.3328, 0.9996, 0.5507], ["Si", 0.1668, 0.1664, 0.5507], ["Si", 0.3333, 0.4994, 0.551], ["Si", 0.4998, 0.8329, 0.5501], ["Si", 0.4999, 0.3331, 0.5505], ["Si", 0.6668, 0.666, 0.5502], ["Si", 0.8345, 0.0002, 0.5508], ["Si", 0.6667, 0.167, 0.5504], ["Si", 0.8328, 0.4996, 0.5508], ["Si", 0.0003, 0.8328, 0.5504], ["Si", 0.0003, 0.3326, 0.5505], ["C", 0.1667, 0.5, 0.5365], ["C", 0.3333, 0.8333, 0.5365], ["C", 0.1667, 1.0, 0.5365], ["C", 0.3333, 0.3333, 0.5365], ["C", 0.5, 0.6667, 0.5365], ["C", 0.5, 0.1667, 0.5365], ["C", 0.6667, 0.5, 0.5365], ["C", 0.8333, 0.8333, 0.5365], ["C", 0.6667, 1.0, 0.5365], ["C", 0.8333, 0.3333, 0.5365], ["C", 0.0, 0.6667, 0.5365], ["C", 0.0, 0.1667, 0.5365], ["Si", 0.1667, 0.5, 0.4946], ["Si", 0.3333, 0.8333, 0.4946], ["Si", 0.1667, 1.0, 0.4946], ["Si", 0.3333, 0.3333, 0.4946], ["Si", 0.5, 0.6667, 0.4946], ["Si", 0.5, 0.1667, 0.4946], ["Si", 0.6667, 0.5, 0.4946], ["Si", 0.8333, 0.8333, 0.4946], ["Si", 0.6667, 1.0, 0.4946], ["Si", 0.8333, 0.3333, 0.4946], ["Si", 0.0, 0.6667, 0.4946], ["Si", 0.0, 0.1667, 0.4946], ["C", 0.1667, 0.6667, 0.4807], ["C", 0.3333, 0.0, 0.4807], ["C", 0.1667, 0.1667, 0.4807], ["C", 0.3333, 0.5, 0.4807], ["C", 0.5, 0.8333, 0.4807], ["C", 0.5, 0.3333, 0.4807], ["C", 0.6667, 0.6667, 0.4807], ["C", 0.8333, 0.0, 0.4807], ["C", 0.6667, 0.1667, 0.4807], ["C", 0.8333, 0.5, 0.4807], ["C", 0.0, 0.8333, 0.4807], ["C", 0.0, 0.3333, 0.4807], ["Si", 0.1667, 0.6667, 0.4389], ["Si", 0.3333, 0.0, 0.4389], ["Si", 0.1667, 0.1667, 0.4389], ["Si", 0.3333, 0.5, 0.4389], ["Si", 0.5, 0.8333, 0.4389], ["Si", 0.5, 0.3333, 0.4389], ["Si", 0.6667, 0.6667, 0.4389], ["Si", 0.8333, 0.0, 0.4389], ["Si", 0.6667, 0.1667, 0.4389], ["Si", 0.8333, 0.5, 0.4389], ["Si", 0.0, 0.8333, 0.4389], ["Si", 0.0, 0.3333, 0.4389], ["C", 1.0, 0.5, 0.4251], ["C", 0.1667, 0.8333, 0.4251], ["C", 0.0, 0.0, 0.4251], ["C", 0.1667, 0.3333, 0.4251], ["C", 0.3333, 0.6667, 0.4251], ["C", 0.3333, 0.1667, 0.4251], ["C", 0.5, 0.5, 0.4251], ["C", 0.6667, 0.8333, 0.4251], ["C", 0.5, 1.0, 0.4251], ["C", 0.6667, 0.3333, 0.4251], ["C", 0.8333, 0.6667, 0.4251], ["C", 0.8333, 0.1667, 0.4251], ["Si", 1.0, 0.5, 0.3833], ["Si", 0.1667, 0.8333, 0.3833], ["Si", 0.0, 0.0, 0.3833], ["Si", 0.1667, 0.3333, 0.3833], ["Si", 0.3333, 0.6667, 0.3833], ["Si", 0.3333, 0.1667, 0.3833], ["Si", 0.5, 0.5, 0.3833], ["Si", 0.6667, 0.8333, 0.3833], ["Si", 0.5, 1.0, 0.3833], ["Si", 0.6667, 0.3333, 0.3833], ["Si", 0.8333, 0.6667, 0.3833], ["Si", 0.8333, 0.1667, 0.3833], ["C", 0.1667, 0.6667, 0.3693], ["C", 0.3333, 0.0, 0.3693], ["C", 0.1667, 0.1667, 0.3693], ["C", 0.3333, 0.5, 0.3693], ["C", 0.5, 0.8333, 0.3693], ["C", 0.5, 0.3333, 0.3693], ["C", 0.6667, 0.6667, 0.3693], ["C", 0.8333, 0.0, 0.3693], ["C", 0.6667, 0.1667, 0.3693], ["C", 0.8333, 0.5, 0.3693], ["C", 0.0, 0.8333, 0.3693], ["C", 0.0, 0.3333, 0.3693], ["H", 0.1667, 0.6667, 0.3457], ["H", 0.3333, 0.0, 0.3457], ["H", 0.1667, 0.1667, 0.3457], ["H", 0.3333, 0.5, 0.3457], ["H", 0.5, 0.8333, 0.3457], ["H", 0.5, 0.3333, 0.3457], ["H", 0.6667, 0.6667, 0.3457], ["H", 0.8333, 0.0, 0.3457], ["H", 0.6667, 0.1667, 0.3457], ["H", 0.8333, 0.5, 0.3457], ["H", 0.0, 0.8333, 0.3457], ["H", 0.0, 0.3333, 0.3457], ["Si", 0.0013, 0.5148, 0.9969], ["Si", 0.1705, 0.8373, 0.0009], ["Si", 0.9956, 0.0008, 0.9993], ["Si", 0.1655, 0.3337, 0.999], ["Si", 0.3331, 0.6675, 0.0005], ["Si", 0.3309, 0.1644, 0.0007], ["Si", 0.494, 0.4957, 0.9998], ["Si", 0.6662, 0.8351, 1.0], ["Si", 0.4993, 0.0028, 0.0005], ["Si", 0.6679, 0.3361, 0.0008], ["Si", 0.83, 0.6664, 0.9997], ["Si", 0.8315, 0.1686, 0.0003], ["C", 0.1683, 0.67, 0.014], ["C", 0.3346, 0.0024, 0.0146], ["C", 0.1642, 0.1658, 0.0137], ["C", 0.3315, 0.4997, 0.0139], ["C", 0.5009, 0.8362, 0.0136], ["C", 0.4984, 0.3327, 0.0137], ["C", 0.6625, 0.6656, 0.0127], ["C", 0.8312, 0.0015, 0.0143], ["C", 0.666, 0.1683, 0.0142], ["C", 0.8325, 0.5029, 0.0138], ["C", 0.9988, 0.8338, 0.0129], ["C", 0.9994, 0.3397, 0.011], ["Si", 0.1665, 0.6666, 0.0555], ["Si", 0.3336, 0.0004, 0.0561], ["Si", 0.1659, 0.1662, 0.0554], ["Si", 0.3329, 0.4996, 0.0555], ["Si", 0.5005, 0.8342, 0.0556], ["Si", 0.4996, 0.3332, 0.0557], ["Si", 0.6655, 0.6661, 0.0553], ["Si", 0.8328, 0.0002, 0.0557], ["Si", 0.6665, 0.1666, 0.0558], ["Si", 0.8337, 0.5007, 0.0554], ["Si", 0.9997, 0.8332, 0.0552], ["Si", 0.0001, 0.3352, 0.0545], ["C", 0.1667, 0.5, 0.0695], ["C", 0.3333, 0.8333, 0.0695], ["C", 0.1667, 1.0, 0.0695], ["C", 0.3333, 0.3333, 0.0695], ["C", 0.5, 0.6667, 0.0695], ["C", 0.5, 0.1667, 0.0695], ["C", 0.6667, 0.5, 0.0695], ["C", 0.8333, 0.8333, 0.0695], ["C", 0.6667, 1.0, 0.0695], ["C", 0.8333, 0.3333, 0.0695], ["C", 0.0, 0.6667, 0.0695], ["C", 0.0, 0.1667, 0.0695], ["Si", 0.1667, 0.5, 0.1113], ["Si", 0.3333, 0.8333, 0.1113], ["Si", 0.1667, 1.0, 0.1113], ["Si", 0.3333, 0.3333, 0.1113], ["Si", 0.5, 0.6667, 0.1113], ["Si", 0.5, 0.1667, 0.1113], ["Si", 0.6667, 0.5, 0.1113], ["Si", 0.8333, 0.8333, 0.1113], ["Si", 0.6667, 1.0, 0.1113], ["Si", 0.8333, 0.3333, 0.1113], ["Si", 0.0, 0.6667, 0.1113], ["Si", 0.0, 0.1667, 0.1113], ["C", 0.1667, 0.6667, 0.1253], ["C", 0.3333, 0.0, 0.1253], ["C", 0.1667, 0.1667, 0.1253], ["C", 0.3333, 0.5, 0.1253], ["C", 0.5, 0.8333, 0.1253], ["C", 0.5, 0.3333, 0.1253], ["C", 0.6667, 0.6667, 0.1253], ["C", 0.8333, 0.0, 0.1253], ["C", 0.6667, 0.1667, 0.1253], ["C", 0.8333, 0.5, 0.1253], ["C", 0.0, 0.8333, 0.1253], ["C", 0.0, 0.3333, 0.1253], ["Si", 0.1667, 0.6667, 0.167], ["Si", 0.3333, 0.0, 0.167], ["Si", 0.1667, 0.1667, 0.167], ["Si", 0.3333, 0.5, 0.167], ["Si", 0.5, 0.8333, 0.167], ["Si", 0.5, 0.3333, 0.167], ["Si", 0.6667, 0.6667, 0.167], ["Si", 0.8333, 0.0, 0.167], ["Si", 0.6667, 0.1667, 0.167], ["Si", 0.8333, 0.5, 0.167], ["Si", 0.0, 0.8333, 0.167], ["Si", 0.0, 0.3333, 0.167], ["C", 1.0, 0.5, 0.1808], ["C", 0.1667, 0.8333, 0.1808], ["C", 0.0, 0.0, 0.1808], ["C", 0.1667, 0.3333, 0.1808], ["C", 0.3333, 0.6667, 0.1808], ["C", 0.3333, 0.1667, 0.1808], ["C", 0.5, 0.5, 0.1808], ["C", 0.6667, 0.8333, 0.1808], ["C", 0.5, 1.0, 0.1808], ["C", 0.6667, 0.3333, 0.1808], ["C", 0.8333, 0.6667, 0.1808], ["C", 0.8333, 0.1667, 0.1808], ["Si", 1.0, 0.5, 0.2227], ["Si", 0.1667, 0.8333, 0.2227], ["Si", 0.0, 0.0, 0.2227], ["Si", 0.1667, 0.3333, 0.2227], ["Si", 0.3333, 0.6667, 0.2227], ["Si", 0.3333, 0.1667, 0.2227], ["Si", 0.5, 0.5, 0.2227], ["Si", 0.6667, 0.8333, 0.2227], ["Si", 0.5, 1.0, 0.2227], ["Si", 0.6667, 0.3333, 0.2227], ["Si", 0.8333, 0.6667, 0.2227], ["Si", 0.8333, 0.1667, 0.2227], ["C", 0.1667, 0.6667, 0.2366], ["C", 0.3333, 0.0, 0.2366], ["C", 0.1667, 0.1667, 0.2366], ["C", 0.3333, 0.5, 0.2366], ["C", 0.5, 0.8333, 0.2366], ["C", 0.5, 0.3333, 0.2366], ["C", 0.6667, 0.6667, 0.2366], ["C", 0.8333, 0.0, 0.2366], ["C", 0.6667, 0.1667, 0.2366], ["C", 0.8333, 0.5, 0.2366], ["C", 0.0, 0.8333, 0.2366], ["C", 0.0, 0.3333, 0.2366], ["H", 0.1667, 0.6667, 0.2603], ["H", 0.3333, 0.0, 0.2603], ["H", 0.1667, 0.1667, 0.2603], ["H", 0.3333, 0.5, 0.2603], ["H", 0.5, 0.8333, 0.2603], ["H", 0.5, 0.3333, 0.2603], ["H", 0.6667, 0.6667, 0.2603], ["H", 0.8333, 0.0, 0.2603], ["H", 0.6667, 0.1667, 0.2603], ["H", 0.8333, 0.5, 0.2603], ["H", 0.0, 0.8333, 0.2603], ["H", 0.0, 0.3333, 0.2603], ["O", 0.1435, 0.9571, 0.92], ["Al", 0.3179, 0.3114, 0.947], ["O", 0.5496, 0.6938, 0.6875], ["O", 0.2747, 0.3022, 0.7039], ["O", 0.5275, 0.5053, 0.6431], ["O", 0.1403, 0.7553, 0.8404], ["O", 0.6074, 0.2184, 0.7733], ["O", 0.6728, 0.8394, 0.9626], ["O", 0.7923, 0.2607, 0.9006], ["O", 0.7133, 0.4762, 0.8001], ["O", 0.6503, 0.6799, 0.798], ["O", 0.0659, 0.099, 0.8081], ["Zr", 0.6586, 0.1891, 0.9358], ["Al", 0.8307, 0.0084, 0.9448], ["Zr", 0.0094, 0.731, 0.9358], ["O", 0.7673, 0.1428, 0.8531], ["O", 0.3343, 0.8624, 0.9167], ["O", 0.9927, 0.646, 0.8979], ["Al", 0.0729, 0.4946, 0.7628], ["Al", 0.1458, 0.6288, 0.6627], ["O", 0.1184, 0.3511, 0.7608], ["Al", 0.1501, 0.9882, 0.7481], ["O", 0.6507, 0.3249, 0.6433], ["Zr", 0.4992, 0.31, 0.6703], ["O", 0.4949, 0.0088, 0.9632], ["O", 0.043, 0.9848, 0.867], ["Al", 0.6763, 0.9746, 0.8351], ["Zr", 0.4284, 0.208, 0.7957], ["Al", 0.8203, 0.1934, 0.6782], ["O", 0.3068, 0.1572, 0.7584], ["Zr", 0.8322, 0.9708, 0.7179], ["O", 0.4584, 0.9279, 0.7423], ["Al", 0.1573, 0.0619, 0.8356], ["O", 0.0089, 0.6484, 0.688], ["O", 0.5126, 0.6755, 0.9123], ["O", 0.6567, 0.5281, 0.6938], ["O", 0.8872, 0.4292, 0.7529], ["O", 0.8349, 0.7804, 0.9104], ["O", 0.9224, 0.4609, 0.8497], ["Zr", 0.6115, 0.1288, 0.7298], ["O", 0.1834, 0.4203, 0.8357], ["O", 0.3464, 0.1785, 0.643], ["O", 0.4992, 0.1877, 0.7049], ["O", 0.0974, 0.5781, 0.7974], ["Al", 0.8565, 0.8378, 0.8731], ["O", 0.7632, 0.9751, 0.8024], ["O", 0.8981, 0.301, 0.8017], ["O", 0.6669, 0.7813, 0.7411], ["O", 0.1657, 0.3162, 0.6429], ["O", 0.7848, 0.3061, 0.7013], ["Al", 0.7814, 0.3614, 0.7851], ["Al", 0.7687, 0.3024, 0.8639], ["O", 0.8128, 0.1505, 0.9637], ["Al", 0.7934, 0.0795, 0.8887], ["O", 0.0044, 0.5633, 0.9625], ["O", 0.1571, 0.4838, 0.6868], ["Al", 0.9823, 0.6465, 0.8601], ["Al", 0.331, 0.3982, 0.8323], ["O", 0.9714, 0.998, 0.9638], ["O", 0.1536, 0.8016, 0.6428], ["O", 0.8329, 0.6421, 0.745], ["Zr", 0.5742, 0.8323, 0.7772], ["Zr", 0.9442, 0.1391, 0.7823], ["O", 0.6751, 0.019, 0.6944], ["Al", 0.0433, 0.4428, 0.8246], ["O", 0.4812, 0.474, 0.9625], ["Al", 0.103, 0.0795, 0.9037], ["O", 0.846, 0.8277, 0.6908], ["Al", 0.5694, 0.6116, 0.7199], ["Al", 0.6744, 0.6693, 0.6629], ["O", 0.6742, 0.3321, 0.9647], ["Al", 0.1423, 0.3099, 0.6804], ["Zr", 0.4651, 0.8102, 0.9334], ["O", 0.6036, 0.2856, 0.8536], ["O", 0.506, 0.9159, 0.8186], ["Zr", 0.4678, 0.3, 0.8825], ["O", 0.3245, 0.6798, 0.6422], ["O", 0.3734, 0.707, 0.7851], ["O", 0.1661, 0.9193, 0.713], ["O", 0.8271, 0.1709, 0.6416], ["O", 0.6538, 0.8134, 0.6411], ["O", 0.1811, 0.3274, 0.9635], ["O", 0.8334, 0.6862, 0.8505], ["Al", 0.6945, 0.5888, 0.7706], ["O", 0.0102, 0.4989, 0.6407], ["O", 0.7411, 0.9084, 0.865], ["Zr", 0.6478, 0.6298, 0.931], ["O", 0.7715, 0.0751, 0.7501], ["O", 0.9395, 0.0855, 0.9099], ["O", 0.2986, 0.2301, 0.8493], ["O", 0.3861, 0.5638, 0.732], ["O", 0.6729, 0.9969, 0.9193], ["O", 0.9645, 0.1723, 0.6938], ["Zr", 0.0313, 0.8509, 0.6719], ["Zr", 0.3109, 0.3568, 0.7476], ["O", 0.0016, 0.024, 0.7478], ["O", 0.1707, 0.6363, 0.7381], ["O", 0.3722, 0.3614, 0.7959], ["O", 0.6058, 0.4593, 0.9069], ["O", 0.1886, 0.8583, 0.9649], ["O", 0.5084, 0.4917, 0.8483], ["O", 0.4717, 0.153, 0.9142], ["O", 0.5058, 0.9911, 0.6415], ["O", 0.2891, 0.0274, 0.8163], ["O", 0.3169, 0.7703, 0.6944], ["Al", 0.6712, 0.5822, 0.8284], ["O", 0.3457, 0.6748, 0.965], ["Zr", 0.2683, 0.8047, 0.8059], ["Zr", 0.8424, 0.5206, 0.7131], ["Al", 0.3149, 0.9996, 0.9368], ["O", 0.5438, 0.4738, 0.748], ["O", 0.8203, 0.6678, 0.9629], ["O", 0.2712, 0.2504, 0.9097], ["Zr", 0.5059, 0.8451, 0.6676], ["Al", 0.2633, 0.8319, 0.7309], ["O", 0.028, 0.9879, 0.6428], ["Al", 0.2735, 0.6032, 0.7123], ["O", 0.3307, 0.1622, 0.9635], ["O", 0.8332, 0.6873, 0.643], ["O", 0.1997, 0.8688, 0.7668]]}, "definitions": "The barrier for holes is the channel's valence edge less the insulator's, and that for electrons is the insulator's conduction edge less the channel's. By our own rule, the glass's valence edge passes over one filled level for every 20 anions, which in oxides usually puts it 0.2 to 0.7 eV under the highest, and with nitrogen can put it further. Its conduction edge passes over up to as many empty levels that are spread over fewer than ten atoms.", "run_times": ["r²SCAN and HSE06 on the channel's crystal (8 atoms): 8 s on 16 vCPUs (Intel Xeon).", "melt, quench and vibrations of the glass with PET-MAD, 6 runs (108 atoms): 985 to 3,198 s each on 4 vCPUs (AMD EPYC, Intel Xeon).", "r²SCAN relaxation of the glass in the DFT code, 6 runs (108 atoms): 69 to 282 s each on 16 vCPUs (AMD EPYC, Intel Xeon).", "levels of the glass in the DFT code, once with HSE06 and twice with dielectric-dependent PBE0, 6 runs (108 atoms): 236 to 320 s each on 16 vCPUs (AMD EPYC).", "melt and quench of the insulator on the channel with PET-MAD, 10 runs (288 atoms): 1,378 to 4,915 s each on 16 vCPUs (AMD EPYC, Intel Xeon).", "r²SCAN relaxation of the stack in the DFT code, 10 runs (384 atoms): 168 to 424 s each on 16 vCPUs (AMD EPYC, Intel Xeon)."]}